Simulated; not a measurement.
{"formula": "MgCd3O4", "space_group": "P-43m", "property": "electronic permittivity and Born charges", "method": {"name": "HSE06 perturbation theory, with the ions held, on the structure from r²SCAN", "program": "dft", "known_error": "In our tests of HSE06 on 19 crystals without moments, the electronic permittivity was typically 2% from the measured one, and at worst 35% too low."}, "notes": ["The indices and the reflectance, at normal incidence, hold well below the gap and above the vibrations, and the polarisability is by Clausius and Mossotti's relation.", "Tensors have x along a and y in the plane of a and b, and a Born tensor is that of the atom at its site's listed position, with a row for each direction of the field.", "The structure's stability wasn't tested in HSE06.", "The remaining notes are on the crystal's structure and ground state.", "The gap of an oxide of Zn, Cd, In or tetravalent Sn in r²SCAN is often half the real one."], "caution": "Some of these results are doubtful; see the notes after them.", "structure": {"cell": {"a": 4.938}, "sites": [["Mg", "1a", 0, 0, 0], ["Cd", "3c", 0, 0.5, 0.5], ["O", "4e", 0.2315, 0.2315, 0.2315]], "relaxed_in": "r²SCAN", "starting_structure": "a calculated one from the Alexandria database"}, "values": {"electronic_permittivity": 4.0, "refractive_index": 2.0, "principal_refractive_indices": [2.001, 2.001, 2.001], "birefringence": 0.0, "reflectance_below_the_gap": 0.111, "electronic_polarisability_Å3_per_formula_unit": 14.4, "electronic_permittivity_tensor": [[4.0, 0, 0], [0, 4.0, 0], [0, 0, 4.0]], "born_charges_e": [{"site": "Mg", "mean": 1.86}, {"site": "Cd", "mean": 2.23, "tensor": [[2.26, 0, 0], [0, 2.21, 0], [0, 0, 2.21]]}, {"site": "O", "mean": -2.14, "tensor": [[-2.14, 0.11, 0.11], [0.11, -2.14, 0.11], [0.11, 0.11, -2.14]]}]}, "ground_state": {"method": "r²SCAN", "program": "dft", "energy_above_hull_meV_per_atom": 110, "magnetic_order": "none"}, "notes_on_the_results": {"notes": ["Where the gap without exact exchange is narrow or closed, as it is here, HSE06's electronic permittivity can be far off.", "The remaining notes are on the crystal's structure and ground state.", "Another structure of this formula, one built by analogy with a form of CaCd₃O₄, in space group Cmmm, lies 49 meV per atom below the crystal."]}, "run_times": {"this_property": ["HSE06 single point (8 atoms, 5×5×5 k-mesh): 21 s on 16 vCPUs (AMD EPYC).", "HSE06 DFPT permittivity and Born charges with their ground state (8 atoms, 5×5×5 k-mesh, 6×6×6 k-mesh for the field's response in a reduced basis, 10×10×10 k-mesh for the sum of the electric susceptibility, 3×3×3 k-mesh for the exact exchange in that response): 3.9 min on 16 vCPUs (AMD EPYC).", "Together these used 68 vCPU-minutes."]}}